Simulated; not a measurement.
{"formula": "Fr2HfS3", "space_group": "Cmcm", "property": "electric field gradients and quadrupole couplings", "method": {"name": "r²SCAN+rVV10", "program": "dft", "known_error": "In our tests on 74 crystals, 83 quadrupole couplings of various elements lay typically 10% from the measured ones, and within 25% four times in five, though small ones can be far off."}, "notes": ["The gradients are for atoms at rest. Vzz is the tensor's principal value of largest size. A coupling is the size of eQVzz/h, for the isotope's tabulated quadrupole moment Q (Stone, IAEA, INDC(NDS)-0833, 2021). A site's number counts its element's sites in the structure's order.", "Spin–orbit coupling is left out, which can move the gradients at and beside Hf. In our tests it moved some heavy elements' by next to nothing, and Bi's in Bi₂Se₃ by over half.", "We haven't compared a gradient at Fr with measurement, so the known error doesn't cover it.", "The remaining notes are on the crystal's structure and ground state.", "Nearly all the compounds of Fr from which the hull is built are copies of like elements' compounds, so a missing competing phase is likelier than usual.", "The gap in r²SCAN+rVV10 is typically 20 to 30% too narrow, by our tests."], "caution": "Some of these results are doubtful; see the notes after them.", "values": {"sites": {"Fr": {"Vzz_1e21_V_per_m2": -12.2, "asymmetry": 0.54}, "Hf": {"Vzz_1e21_V_per_m2": 9.68, "asymmetry": 0.51, "isotope": "177Hf", "quadrupole_coupling_size_MHz": 789, "highest_NQR_line_MHz": 164}, "S1": {"Vzz_1e21_V_per_m2": -1.69, "asymmetry": 0.09, "Vzz_axis": "along b (towards a neighbouring Hf)", "isotope": "33S", "quadrupole_coupling_size_MHz": 2.84, "highest_NQR_line_MHz": 1.42}, "S2": {"Vzz_1e21_V_per_m2": -0.48, "asymmetry": 0.83, "Vzz_axis": "at 84° to its shortest bond (to Hf)", "isotope": "33S", "quadrupole_coupling_size_MHz": 0.805, "highest_NQR_line_MHz": 0.446}}}, "structure": {"cell": {"a": 12.937, "b": 9.263, "c": 6.813}, "sites": [["Fr", "8g", 0.1561, 0.1577, 0.25], ["Hf", "4c", 0, 0.5793, 0.25], ["S", "4c", 0, 0.8327, 0.25], ["S", "8e", 0.3695, 0, 0]], "relaxed_in": "r²SCAN+rVV10", "starting_structure": "a guess, made by putting other elements into another crystal's structure, with its cell estimated from like compounds, by learned potentials and a fit to DFT's volumes"}, "ground_state": {"method": "r²SCAN+rVV10", "program": "dft", "energy_above_hull_meV_per_atom": 0, "magnetic_order": "none"}, "notes_on_the_results": {"notes": ["By Löwdin's projections, S1's p orbital along the axis of Vzz holds 1.61 electrons, and the two across it 1.68 each on average; S2's p orbital along the axis of Vzz holds 1.69 electrons, and the two across it 1.62 each on average. These counts move charge from anions to cations, so they compare only between sites with like neighbours, and to about 0.03 electron. In our tests an imbalance of under 0.2 electron followed the gradient poorly.", "Where the asymmetry is near 1, Vzz's sign and axis say little."]}, "run_times": {"this_property": ["r²SCAN+rVV10 single point with electric field gradients (12 atoms, 90 k-points): 60 s on 4 vCPUs (Intel Xeon).", "r²SCAN+rVV10 single point (12 atoms, 90 k-points): 72 s on 4 vCPUs (Intel Xeon).", "Together these used 8.8 vCPU-minutes."]}}